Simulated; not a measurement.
{"molecule": "Sn(iPr)(NMe2)2", "what": "The cross section and rate for the ionisation of bis(dimethylamido)(isopropyl)tin by electrons, with its polarisability, in the gas", "formula": "C7H19N2Sn", "ligands": {"iPr": "isopropyl", "NMe2": "dimethylamido"}, "about": "Each species is calculated as one molecule in vacuum, in its lowest form found. Molecules are chosen to fill series, and some have never been made.", "series": ["The ions of Sn(NMe2)2X, in the gas", "The ions of Sn(iPr)X2, in the gas", "The ions of Sn(iPr)(NMe2)ₙ, in the gas"], "method": {"structure": "The lowest form found of the neutral, a doublet, from starts that the learned potential OrbMol-v2 proposed. It was relaxed in ωB97X-D3(BJ), in PySCF.", "cross_section": "The binary-encounter-Bethe (BEB) model of Kim and Rudd (Phys. Rev. A 50, 3954), a formula with no fitted constant, on the binding and kinetic energies of Hartree–Fock orbitals from PySCF 2.15.1. Those are in def2-TZVP. The level with the largest share (91%) of the orbital that ωB97X-D3(BJ)'s ion lacks is moved to ωB97M-V's vertical ionisation energy, as is any that lies above that, and the others keep Hartree–Fock's energies, which are often too deep. The rates depend strongly on those levels, so they're rougher than the peak. It's the total over all the ions that a collision gives, but leaves out excitation followed by autoionisation. Orbitals of like energies are listed together. Atoms beyond Ne have that basis uncontracted, and SBKJC core potentials, after Huo and Kim (Chem. Phys. Lett. 319, 576). Ionisation from those cores is left out.", "on_G₀W₀'s_levels": "The same sum, on ωB97X-D3(BJ)'s orbitals in that basis, with their binding energies from PySCF's G₀W₀ (density-fitted, by analytic continuation), and with no level moved. Each estimates a band of the photoelectron spectrum, without spin–orbit coupling, though beyond about 20 eV a real band often breaks up into satellites. Levels that DFT puts deeper than 40 eV only keep DFT's energies, and are marked so. A level's make-up is Löwdin's, in the free atoms' orbitals. Each spin has levels of its own, which only roughly stand for the ion's multiplets.", "dipole_and_polarisability": "ωB97M-V without its VV10 term, in PySCF, with all electrons in x2c-TZVPPall and diffuse functions. The polarisability is the electronic part alone, from the dipole in small static fields."}, "checks_against_measurements": ["On 13 measured peak cross sections of main-group molecules (etchants, CO2 and halides of Si, Ga, Ge and Sn), BEB on Hartree–Fock's levels is off by a mean of 1.54 Å² (20.6%), and it misses the limits that were set beforehand (20% in values, 50% in their differences, and 85% of those with the right sign). Its mean signed error is -9.8%, and its largest is 3.71 Å². Its differences between related molecules are 38% off, and 10 of the 11 that are clearly not zero have the right sign. On those 13, BEB on G₀W₀'s levels is off by 22.7%, and misses the limits too. On 7 more (alcohols, oxides of nitrogen and C2H2), which are too few to judge, the two are off by 12.5% and 20.6%, or 16.1% and 19.5% with a rough value for SiMe4.", "The rates, and the cross sections away from the peak, aren't checked.", "On 240 measured photoelectron bands up to 20 eV, of 50 small closed-shell molecules with no metal (matched in order), G₀W₀ is off by a mean of 0.24 eV (1.6%) and at most 1.0 eV, which passes the limit of 3% that was set beforehand. On 58 measured first bands of closed shells, many with heavy atoms, G₀W₀ is off by a mean of 0.15 eV (1.3%) and at most 0.5 eV, which passes the limit of 3% that was set beforehand. Radicals' aren't checked.", "On 16 measured polarisabilities (of hydrides, halides, three metallocenes and OsO4), ωB97M-V is off by a mean of 0.31 Å³ (3.6%), which passes the limit of 6% that was set beforehand, as do its trends. It had no case like this one, so this counts as unchecked."], "doubts": ["Some of these results are doubtful; see the notes after them."], "vertical_ionisation_energy_eV": {"ωB97M-V": 6.66, "PBE0-D3(BJ)": 6.41, "r²SCAN-D4": 6.28, "B2GP-PLYP-D3(BJ)": 6.6}, "Hartree–Fock_orbitals_[binding_eV,kinetic_eV,electrons]": [[7.8, 28.4, 1, "moved to the ionisation energy"], [8.5, 39.5, 1], [9.1, 35.5, 1], [9.3, 41.4, 1], [10.0, 31.8, 2], [10.9, 31.4, 1], [11.9, 38.5, 2], [13.0, 30.0, 2], [13.1, 33.4, 2], [13.6, 33.5, 4], [13.8, 28.0, 1], [14.3, 27.1, 4], [14.5, 27.0, 3], [15.0, 28.5, 2], [15.8, 31.8, 4], [16.2, 27.9, 4], [16.5, 25.9, 3], [16.9, 25.4, 3], [18.1, 25.3, 2], [21.3, 32.9, 2], [22.1, 38.7, 2], [22.6, 35.7, 2], [25.4, 36.1, 6], [28.5, 34.3, 2], [31.8, 46.0, 4], [305.6, 436.0, 14], [422.4, 601.9, 4]], "BEB_cross_section_Å²": {"8 eV": 0.255, "10 eV": 0.867, "12 eV": 1.96, "15 eV": 4.28, "20 eV": 10.2, "30 eV": 19.0, "50 eV": 26.3, "70 eV": 27.7, "100 eV": 26.8, "200 eV": 21.1, "500 eV": 12.3, "1000 eV": 7.4}, "its_peak": {"eV": 72, "Å²": 27.7}, "BEB_rate_coefficient_for_Maxwellian_electrons_m³_per_s": {"kT = 2 eV": {"value": 1.2e-15, "with_the_methods'_highest_and_lowest_ionisation_energies": [1.2e-15, 1.4e-15]}, "kT = 3 eV": {"value": 7.2e-15, "with_the_methods'_highest_and_lowest_ionisation_energies": [7.2e-15, 7.8e-15]}, "kT = 5 eV": {"value": 4e-14, "with_the_methods'_highest_and_lowest_ionisation_energies": [4e-14, 4.1e-14]}, "kT = 10 eV": {"value": 2e-13, "with_the_methods'_highest_and_lowest_ionisation_energies": [2e-13, 2e-13]}}, "on_G₀W₀'s_levels": {"G₀W₀_levels_[binding_eV,kinetic_eV,electrons,make-up]": [[6.9, 30.9, 1, "33% N 2p, 28% Sn 5p"], [7.6, 41.3, 1, "73% N 2p"], [8.1, 42.6, 1, "73% N 2p"], [8.3, 35.3, 1, "54% N 2p"], [9.0, 32.6, 1, "40% N 2p, 21% Sn 5p"], [9.4, 31.6, 1, "38% C 2p"], [10.0, 32.4, 1, "34% C 2p, 22% N 2p"], [11.0, 39.6, 2, "46% N 2p, 20% C 2p"], [12.1, 30.5, 2, "58% C 2p, 39% H 1s"], [12.1, 33.9, 2, "72% C 2p, 24% H 1s"], [12.8, 33.8, 4, "54% C 2p, 34% H 1s"], [13.0, 27.5, 1, "39% C 2p, 29% H 1s"], [13.4, 27.8, 3, "54% C 2p, 35% H 1s"], [13.6, 27.6, 4, "58% C 2p, 37% H 1s"], [13.9, 29.2, 2, "69% C 2p, 26% H 1s"], [14.7, 33.0, 3, "52% C 2p, 22% N 2p"], [14.8, 29.9, 2, "55% C 2p, 24% H 1s"], [15.1, 27.9, 5, "56% C 2p, 25% H 1s"], [15.3, 25.8, 2, "55% C 2p, 24% H 1s"], [15.6, 25.9, 2, "56% C 2p, 24% H 1s"], [16.5, 26.0, 2, "39% C 2p, 26% N 2p"], [18.8, 33.5, 1, "32% H 1s, 32% C 2s"], [19.0, 33.9, 1, "32% C 2s, 32% H 1s"], [19.6, 40.0, 2, "32% H 1s, 22% C 2p"], [20.0, 35.7, 2, "28% H 1s, 22% C 2s"], [22.3, 37.1, 4, "48% C 2s, 33% H 1s"], [22.7, 37.5, 2, "48% C 2s, 32% H 1s"], [24.5, 35.0, 2, "63% C 2s, 23% H 1s"], [27.0, 46.7, 4, "43% N 2s, 26% C 2s"], [279.7, 435.5, 14, "99% C 1s", "DFT's"], [391.5, 601.4, 4, "100% N 1s", "DFT's"]], "BEB_cross_section_Å²": {"8 eV": 0.23, "10 eV": 1.26, "12 eV": 2.65, "15 eV": 5.89, "20 eV": 13.0, "30 eV": 23.0, "50 eV": 30.5, "70 eV": 31.7, "100 eV": 30.4, "200 eV": 23.6, "500 eV": 13.6, "1000 eV": 8.18}, "its_peak": {"eV": 69, "Å²": 31.7}, "BEB_rate_coefficient_for_Maxwellian_electrons_m³_per_s": {"kT = 2 eV": 1.6e-15, "kT = 3 eV": 9.5e-15, "kT = 5 eV": 5.1e-14, "kT = 10 eV": 2.4e-13}, "agreement": "Its first level, at 6.88 eV, is 3% above ωB97M-V's vertical ionisation energy. Its peak is 14% above that on Hartree–Fock's levels, and its rate at kT = 3 eV is 32% above theirs."}, "in_ωB97M-V": {"dipole_moment_D": 0.53, "mean_polarisability_Å³": 24.2}, "atoms_in_ωB97X-D3(BJ)_Å": "Sn 0.000 0.000 0.000; C -2.276 -1.576 -1.305; C -1.481 -1.609 -0.001; C -2.376 -1.422 1.225; H -3.055 -2.360 -1.312; H -2.789 -0.608 -1.431; H -1.635 -1.735 -2.187; H -0.925 -2.558 0.072; H -2.884 -0.445 1.190; H -3.155 -2.205 1.263; H -1.809 -1.464 2.168; C 1.159 -1.331 2.460; N 0.835 -0.054 1.858; C 1.742 0.997 2.272; H 2.201 -1.654 2.257; H 1.043 -1.285 3.561; H 0.486 -2.121 2.092; H 2.804 0.753 2.065; H 1.656 1.185 3.360; H 1.510 1.941 1.755; C -1.478 2.381 -1.141; N -1.147 1.688 0.086; C -1.188 2.544 1.251; H -2.504 2.796 -1.090; H -0.795 3.227 -1.364; H -1.442 1.693 -2.001; H -0.475 3.394 1.199; H -2.200 2.981 1.367; H -0.966 1.965 2.160", "notes_on_the_results": {"doubts": ["In the reference determinant of B2GP-PLYP-D3(BJ), Sn(iPr)(NMe2)2⁺ at the neutral's structure is a mixture of spins (⟨S²⟩ is 0.67, against 0.00 for a pure singlet), which makes B2GP-PLYP-D3(BJ) less sure."]}, "run_times": ["ωB97X-D3(BJ) relaxations of a neutral species, with its vibrations, and its single points in four functionals and with spin–orbit coupling, and its ions at that structure, its Hartree–Fock orbitals and its dipole in small fields, in PySCF (29 atoms): 2,388 s on 16 vCPUs (AMD EPYC).", "ωB97X-D3(BJ) single points of a neutral and its cation, with the neutral's Hartree–Fock orbitals and G0W0 levels, in PySCF (29 atoms): 1,126 s on 16 vCPUs (Intel Xeon)."]}